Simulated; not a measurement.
{"formula": "CoIr3", "space_group": "P-6m2", "property": "altermagnetism and spin splitting", "method": {"name": "r²SCAN", "program": "dft", "known_error": "Its classing of a given order agreed with a second analysis for all 137 antiferromagnets in our tests, so it is as sure as the calculated order and structure."}, "notes": ["The values leave out spin–orbit coupling.", "The remaining notes are on the crystal's structure and ground state.", "r²SCAN puts the magnetic metals Cr, Fe and Co too low in energy beside many of their compounds, so one that has been made can seem unstable, most of all where that element is among its competing phases.", "r²SCAN can give a metal moments that are too large, or that the real one lacks, and can choose the wrong order."], "caution": "The crystal's structure or ground state is in some doubt; see the notes after the results.", "structure": {"cell": {"a": 2.7, "c": 8.592}, "sites": [["Co", "1a", 0, 0, 0], ["Ir", "1b", 0, 0, 0.5], ["Ir", "2h", "1/3", "2/3", 0.2393]], "relaxed_in": "r²SCAN", "starting_structure": "a calculated one from the Alexandria database"}, "values": {"is_altermagnet": false, "largest_spin_moment_within_a_sphere_μB": 2.13}, "ground_state": {"method": "r²SCAN", "program": "dft", "energy_above_hull_meV_per_atom": 48, "magnetic_order": "antiferromagnetic", "kind_of_order_is_decided_in_this_method": false}, "notes_on_the_results": {"notes": ["In the calculated order, spins are parallel out to 8.10 Å, and opposed in all of the Co–Co pairs at 8.59 Å and in all at 9.01 Å. The real crystal's pattern can be another.", "It isn't an altermagnet, since a translation takes one spin's atoms to the other's, which makes the two spins' bands the same at every k-point. None of the orders that were searched is one.", "The remaining notes are on the crystal's structure and ground state.", "Another structure of this formula, one built by analogy with a form of NiIr₃, in space group I4/mmm, lies 45 meV per atom below the crystal.", "The magnetic order is undecided, since the lowest states are too close to rank with confidence."]}}